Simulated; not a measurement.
{"formula": "La2WO6", "space_group": "C2/c", "property": "effective masses", "method": {"name": "r²SCAN without spin–orbit coupling or phonons, as the bare bands' conductivity masses, averaged over each edge's carriers at 300 K", "program": "The DFT code and BoltzTraP2 26.3.1"}, "notes": ["A carrier's mass is the harmonic mean over directions.", "The distance to the next band is the least at one k-point, among the states within 0.1 eV of the edge.", "Spin–orbit coupling on its heavy atoms can change the masses markedly.", "Values are capped at 50 mₑ. A heavier mass is only rough, and the interpolation's noise can make it far too light.", "Coordinates of k are in the reciprocal axes of the conventional cell.", "The remaining notes are on the crystal's structure and ground state.", "In a wide-gap oxide of Ti, V, Nb, Ta, Mo or W, the gap in r²SCAN is typically 0 to 15% below the measured edge of absorption, by our tests."], "caution": "Some of these results are doubtful; see the notes after them.", "values": {"electron_mass_mₑ": 4.7, "electron_masses_by_direction_mₑ": {"at 25° from c": 2.6, "at 23° from [101]": 5.8, "along b": 13}, "electron_density_of_states_mass_mₑ": 6.3, "effective_density_of_conduction_states_at_300_K_per_cm3": 4e+20, "conduction_bottom_at": "zone-boundary point k = (0.5, 0.5, −0.5)", "distance_to_the_next_conduction_band_eV": 0.0, "hole_mass_mₑ": 3.4, "hole_masses_by_direction_mₑ": {"along c": 1.2, "normal to the bc plane": 49, "along b": "over 50"}, "hole_density_of_states_mass_mₑ": 5.7, "effective_density_of_valence_states_at_300_K_per_cm3": 3.4e+20, "valence_top_at": "Γ", "distance_to_the_next_valence_band_eV": 0.22}, "structure": {"cell": {"a": 16.93, "b": 11.622, "c": 5.643, "beta": 107.56}, "sites": [["La", "4e", 0, 0.1116, 0.25], ["La", "4e", 0, 0.6307, 0.25], ["La", "8f", 0.1751, 0.1153, 0.888], ["W", "8f", 0.152, 0.3527, 0.4398], ["O", "8f", 0.0782, 0.2421, 0.5826], ["O", "8f", 0.0817, 0.462, 0.481], ["O", "8f", 0.0931, 0.0134, 0.0773], ["O", "8f", 0.106, 0.2792, 0.143], ["O", "8f", 0.2279, 0.4437, 0.3622], ["O", "8f", 0.2288, 0.2973, 0.7225]], "relaxed_in": "r²SCAN", "starting_structure": "a calculated one from the Materials Project"}, "ground_state": {"method": "r²SCAN", "program": "dft", "energy_above_hull_meV_per_atom": 0, "magnetic_order": "none"}, "notes_on_the_results": {"notes": ["Holes, whose edge lies at Γ: 1.19 mₑ along c, 49.0 normal to the bc plane and 95 along b, with a harmonic mean of 3.45. Their density-of-states mass, with all bands and valleys, is 5.68 mₑ. At the edge's own wavevector, the next band lies 0.31 eV lower. Among the states within 0.1 eV of the edge, that vertical distance falls to about 0.22 eV."], "on_the_method": {"known_error": "We have no test on bands as narrow as its electrons' and holes', whose masses depend strongly on the functional, and whose real carriers often hop as small polarons."}}, "run_times": {"this_property": ["r²SCAN single point with band energies, 6 runs (36 atoms, 24 k-points): from 23 s (bands at 7 k-points) to 3.4 min (bands at 320 k-points) on 16 vCPUs (Intel Xeon), summing to 12 min.", "BoltzTraP2, band interpolation and Boltzmann transport (36 atoms, 11 bands, 492 irreducible k-points): 16 s on 4 vCPUs (Intel Xeon).", "Together these used 3.2 vCPU-hours."]}}